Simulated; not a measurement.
{"material": "amorphous Hf₆₇La₁₈Y₁₅ oxynitride with 24% N", "family": "amorphous high-κ oxides", "design": {"base": "Hf", "second": "Y", "second_percent": 15, "third": "La", "third_percent": 18, "fourth": null, "fourth_percent": 0, "nitrogen": 24}, "nominal_atomic_percent": {"Hf": 25.39, "La": 6.82, "N": 14.9, "O": 47.19, "Y": 5.69}, "method": "One cell of this glass, which learned potentials quenched from the melt and DFT then relaxed. One cell's values scatter about the glass's. Springs kept the hot anions from pairing. So fast a quench leaves more disorder than a real glass has, and the composition may really crystallise or unmix. VASP then calculated the cells in r²SCAN+rVV10 at one k-point, without spin. A cell counts as relaxed if no force is over 0.15 eV/Å. A learned potential proposes how the ions follow a strain or a field, and directions in which it slides are pinned. That can leave one cell's modulus a fifth too high. The moduli are Voigt's averages, an upper bound. Neighbours are counted within 1.32 times the cation's usual distance to its three nearest anions, and their means are over the cations. The mean bond length averages each kind of bond's median. The formation energy is from the elements' crystals and molecules, whose runs had their own cutoff and k-meshes, with no correction. The electrons' responses are plain r²SCAN's. The spectrum is of independent electrons on a finer mesh, with the empty bands raised by HSE06's shift. Tauc's line is fitted where α is 30,000 to 200,000 per cm, and no gap is given where it ends well below the cells' lowest transitions. The index is at 633 nm, from ε∞ in a finite field, with that spectrum's dispersion.", "check_against_measurements": {"summary": "Against measurements on dense films and bulk glasses of oxides and oxynitrides, this method's mean error, and its root-mean-square error in a change, were: density 1% low and 5% (45 cases); Young's modulus 18% low and 21% (29 cases); index 1% high and 3% (34 cases); dielectric constant κ 3% low and 37% (76 cases); Tauc gap 13% low and 23% (31 cases, and 1 with no value). Over amorphous materials of all sorts, they were 1% high and 2% for 50 bond lengths, and 1% high and 13% for 53 coordination numbers. No formation energy or thermal conductivity was compared.", "properties": {"density": {"bar": "met", "least_change_taken_as_resolved": "12%"}, "Young's modulus": {"bar": "missed, with an error in a change of 21% (23% among films), against a bar of 11% and 64% for predicting no change", "least_change_taken_as_resolved": "26%"}, "refractive index": {"bar": "missed, with an error in a change of 4.1% among films, against a bar of 3.5% and 19% for predicting no change", "least_change_taken_as_resolved": "7%"}, "dielectric constant κ": {"bar": "missed, with an error in a change of 37% (45% among films), against a bar of 15% and 90% for predicting no change", "least_change_taken_as_resolved": "57%"}, "Tauc gap": {"bar": "missed, with an error in a change of 23%, against a bar of 9% and 39% for predicting no change", "least_change_taken_as_resolved": "26%"}, "mean bond length": {"bar": "missed, with an error in a change of 2.7% among films, against a bar of 2% and 22% for predicting no change", "least_change_taken_as_resolved": "4%"}, "mean coordination number": {"bar": "missed, with an error in a change of 13% (15% among films), against a bar of 10% and 69% for predicting no change", "least_change_taken_as_resolved": "17%"}}}, "atoms_in_the_cell": {"Hf": 25, "La": 7, "N": 15, "O": 47, "Y": 6}, "density_g_per_cm3": 8.231, "youngs_modulus_gpa": 137.104, "mean_coordination": 6.105, "mean_bond_length_angstrom": 2.231, "formation_energy_ev_per_atom": -3.248, "static_dielectric_constant": 20.911, "refractive_index": 2.224, "tauc_gap_ev": 3.873, "bulk_modulus_gpa": 133.809, "shear_modulus_gpa": 51.573, "electronic_dielectric_constant": 4.727, "hse06_gap_between_levels_at_gamma_ev": 3.776, "failures": [], "structure_from_the_learned_potential": {"cubic_cell_side_angstrom": 11.198, "positions_angstrom": {"Hf": [[5.07, 11.036, 5.945], [6.449, 9.041, 8.19], [7.568, 10.997, 3.515], [9.429, 8.586, 2.835], [4.274, 6.5, 6.331], [8.846, 7.001, 8.676], [7.479, 8.876, 0.025], [7.416, 5.883, 6.171], [0.837, 6.666, 7.276], [1.851, 3.91, 5.363], [5.195, 6.276, 9.26], [2.001, 6.432, 10.25], [3.404, 9.14, 8.978], [10.572, 1.333, 9.574], [2.429, 3.483, 9.166], [5.716, 8.447, 3.548], [10.641, 5.667, 3.941], [5.179, 3.099, 0.969], [0.238, 10.628, 1.44], [5.127, 4.746, 3.827], [10.035, 6.874, 0.462], [3.603, 8.725, 1.112], [5.198, 3.297, 6.813], [2.632, 5.386, 1.989], [10.346, 3.922, 7.117]], "La": [[1.71, 8.89, 4.362], [7.77, 3.825, 9.57], [0.033, 3.293, 1.117], [3.278, 0.958, 3.142], [4.952, 0.905, 9.778], [1.553, 0.587, 6.891], [9.461, 9.313, 6.068]], "N": [[10.238, 11.186, 7.988], [10.414, 11.101, 10.996], [10.483, 7.87, 7.677], [8.326, 7.422, 1.515], [10.659, 7.712, 4.203], [6.491, 4.189, 2.355], [7.692, 7.776, 7.112], [0.239, 5.184, 5.852], [5.671, 10.456, 4.074], [5.645, 6.733, 4.83], [4.74, 7.896, 7.84], [8.776, 5.196, 7.588], [6.762, 7.529, 9.817], [5.756, 5.273, 7.517], [3.783, 4.514, 5.586]], "O": [[3.152, 10.637, 5.454], [7.838, 8.963, 4.07], [2.377, 7.233, 5.96], [6.964, 10.55, 6.855], [6.593, 2.288, 7.93], [9.199, 8.483, 10.228], [9.561, 2.695, 5.773], [4.842, 1.271, 1.606], [6.532, 4.002, 5.237], [1.952, 4.686, 0.222], [8.699, 5.51, 4.548], [5.771, 4.902, 10.768], [7.761, 10.21, 1.613], [4.645, 10.524, 8.002], [4.492, 6.081, 2.343], [9.451, 2.626, 8.458], [10.823, 5.623, 1.801], [10.277, 3.451, 3.257], [4.963, 1.716, 5.478], [3.77, 8.592, 3.211], [9.461, 2.534, 11.017], [1.635, 2.047, 4.734], [3.729, 3.62, 2.55], [0.368, 10.62, 5.271], [3.358, 5.3, 9.043], [1.179, 3.041, 7.249], [0.844, 5.217, 8.738], [10.042, 10.61, 2.931], [3.807, 2.833, 10.634], [5.686, 8.354, 1.439], [9.027, 5.679, 10.391], [10.873, 8.653, 1.414], [0.313, 7.383, 10.432], [1.529, 5.002, 3.572], [2.252, 7.19, 1.169], [6.607, 2.185, 10.948], [1.965, 7.757, 8.607], [6.944, 10.421, 9.974], [2.224, 10.133, 1.835], [3.708, 2.439, 7.989], [1.041, 2.296, 10.007], [3.799, 7.512, 10.452], [8.056, 1.544, 2.614], [0.77, 1.271, 2.226], [8.716, 0.336, 5.05], [1.851, 10.4, 8.735], [3.915, 10.036, 10.745]], "Y": [[8.403, 1.151, 7.084], [6.498, 6.12, 1.188], [8.132, 3.452, 3.756], [8.188, 0.879, 0.524], [10.685, 1.277, 4.141], [11.109, 9.366, 9.311]]}}, "structure_relaxed_by_dft": {"cubic_cell_side_angstrom": 11.182, "positions_angstrom": {"Hf": [[5.075, 11.016, 5.924], [6.433, 9.028, 8.184], [7.551, 10.996, 3.512], [9.42, 8.598, 2.837], [4.273, 6.495, 6.322], [8.818, 6.986, 8.685], [7.445, 8.873, 0.036], [7.413, 5.874, 6.156], [0.822, 6.674, 7.249], [1.853, 3.898, 5.36], [5.168, 6.255, 9.25], [1.991, 6.427, 10.236], [3.384, 9.138, 8.97], [10.579, 1.334, 9.565], [2.431, 3.476, 9.146], [5.747, 8.417, 3.522], [10.63, 5.662, 3.945], [5.164, 3.1, 0.959], [0.238, 10.621, 1.445], [5.12, 4.734, 3.812], [10.015, 6.866, 0.476], [3.618, 8.701, 1.112], [5.189, 3.284, 6.8], [2.626, 5.383, 1.987], [10.341, 3.926, 7.131]], "La": [[1.715, 8.875, 4.318], [7.739, 3.813, 9.546], [0.028, 3.292, 1.122], [3.288, 0.932, 3.136], [4.937, 0.907, 9.762], [1.567, 0.576, 6.867], [9.445, 9.313, 6.066]], "N": [[10.24, 11.173, 7.966], [10.403, 11.07, 10.974], [10.451, 7.867, 7.681], [8.322, 7.421, 1.556], [10.645, 7.715, 4.219], [6.49, 4.182, 2.35], [7.683, 7.76, 7.117], [0.24, 5.171, 5.844], [5.643, 10.433, 4.051], [5.641, 6.698, 4.809], [4.734, 7.89, 7.831], [8.756, 5.186, 7.603], [6.746, 7.516, 9.81], [5.74, 5.258, 7.508], [3.781, 4.51, 5.583]], "O": [[3.156, 10.605, 5.438], [7.822, 8.964, 4.077], [2.374, 7.24, 5.95], [6.966, 10.527, 6.841], [6.573, 2.27, 7.925], [9.183, 8.449, 10.247], [9.568, 2.701, 5.77], [4.823, 1.25, 1.565], [6.53, 3.981, 5.245], [1.962, 4.676, 0.209], [8.686, 5.501, 4.544], [5.728, 4.877, 10.747], [7.743, 10.193, 1.621], [4.627, 10.499, 7.978], [4.493, 6.074, 2.323], [9.441, 2.617, 8.449], [10.841, 5.624, 1.804], [10.265, 3.456, 3.259], [4.966, 1.71, 5.434], [3.792, 8.575, 3.194], [9.449, 2.512, 10.993], [1.646, 2.039, 4.723], [3.729, 3.613, 2.536], [0.373, 10.608, 5.237], [3.326, 5.306, 8.993], [1.189, 3.029, 7.249], [0.81, 5.216, 8.704], [10.0, 10.627, 2.913], [3.807, 2.836, 10.598], [5.699, 8.335, 1.407], [8.953, 5.653, 10.445], [10.872, 8.646, 1.423], [0.305, 7.365, 10.42], [1.534, 4.996, 3.579], [2.253, 7.181, 1.167], [6.592, 2.182, 10.932], [1.947, 7.76, 8.594], [6.956, 10.413, 9.952], [2.22, 10.108, 1.842], [3.701, 2.407, 7.971], [1.048, 2.302, 10.014], [3.786, 7.502, 10.432], [8.015, 1.555, 2.6], [0.767, 1.283, 2.216], [8.701, 0.371, 5.038], [1.843, 10.421, 8.759], [3.925, 10.02, 10.73]], "Y": [[8.393, 1.16, 7.071], [6.539, 6.09, 1.156], [8.124, 3.434, 3.776], [8.169, 0.877, 0.522], [10.674, 1.287, 4.145], [11.076, 9.36, 9.311]]}}, "run_times": ["melt and quench on the learned potential PET-MAD-S 1.6 (with VASP's single points, to correct its pressure), 6 runs (98 to 103 atoms): 7,326 to 11,008 s each on 4 vCPUs (AMD EPYC).", "r²SCAN+rVV10 relaxation in VASP, 6 runs (98 to 103 atoms): 544 to 2,136 s each on 16 vCPUs (AMD EPYC, Intel Xeon).", "r²SCAN response to a field in VASP, 4 runs (98 to 103 atoms): 3,270 to 4,298 s each on 16 vCPUs (AMD EPYC).", "r²SCAN+rVV10 force constants in VASP, 4 runs (98 to 103 atoms): 764 to 1,882 s each on 16 vCPUs (AMD EPYC, Intel Xeon).", "r²SCAN+rVV10 elastic constants in VASP, 6 runs (98 to 103 atoms): 1,456 to 5,692 s each on 16 vCPUs (AMD EPYC, Intel Xeon).", "HSE06 levels in VASP, 4 runs (98 to 103 atoms): 325 to 595 s each on 16 vCPUs (Intel Xeon).", "r²SCAN optical spectrum in VASP, 4 runs (98 to 103 atoms): 781 to 1,309 s each on 16 vCPUs (AMD EPYC, Intel Xeon)."]}